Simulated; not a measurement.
{"formula": "Ba3SrIn2", "space_group": "Pmc2_1", "property": "magnetic ground state among collinear orders", "method": {"name": "r²SCAN", "program": "dft", "known_error": "On metals with no moment on V to Ni or in an f shell in our tests, it told rightly whether a magnet has a net moment or is an antiferromagnet in 4 of 7, gave moments to 7 of 18 that have no magnetic order, and made weak magnets' moments several times too large. Its competing phases and elements may have used any of our builds. Put on one zero, their energies agreed within 0.13 meV per atom in nine of ten, but about one magnetic run in fifty ended in another state."}, "notes": ["The moments are spins alone, and a site's is that within a sphere whose radius is about 0.4 of its atom's shortest bond.", "A label such as Ba1 counts that element's sites, in the structure's order."], "caution": "Some of these results are doubtful; see the notes after them.", "values": {"magnetic_order": "antiferromagnetic", "kind_of_order_is_decided_in_this_method": false, "net_moment_μB_per_formula_unit": 0.0, "site_moments_μB": {"Ba1": [0.04, -0.04], "In1": [0.16, -0.16], "In2": [0.17, -0.17]}, "list_of_orders": [{"order": "the ground state's order (spins opposed in all of the In1–In1 pairs at 5.04 Å)", "energy_meV_per_magnetic_atom": -4.8}, {"order": "parallel spins (0.1 μB on In)", "energy_meV_per_magnetic_atom": -1.0}, {"order": "no moments", "energy_meV_per_magnetic_atom": 0}]}, "structure": {"cell": {"a": 5.883, "b": 10.968, "c": 8.051}, "sites": [["Ba", "2a", 0, 0.0615, 0], ["Ba", "2a", 0, 0.3241, 0.3514], ["Ba", "2b", 0.5, 0.1769, 0.7002], ["Sr", "2b", 0.5, 0.4419, 0.0478], ["In", "2a", 0, 0.36, 0.7983], ["In", "2b", 0.5, 0.1484, 0.251]], "relaxed_in": "r²SCAN", "starting_structure": "a calculated one from the Alexandria database"}, "ground_state": {"method": "r²SCAN", "program": "dft", "energy_above_hull_meV_per_atom": 16}, "notes_on_the_results": {"notes": ["By their coarse meshes of k-points, the list's energies can be several meV off.", "The magnetic order is undecided, since the lowest states are too close to rank with confidence. One of them has a net moment of 0.6 μB per formula unit, and the values are for another. Spins are opposed in all of the In1–In1 pairs at 5.06 Å and in none of the In2–In2 pairs at 5.18 Å. Only some starts reach its moments, and DFT often gives such a metal moments that the real one lacks, so this one's may not be real.", "This is the lowest state found from nine collinear starts. The list's distances and energies, per In, are from rougher runs with fewer k-points, on the structure relaxed from parallel spins. With the two compared states relaxed and with the full k-points, this state lies 6.1 meV per In below the state without moments."]}}